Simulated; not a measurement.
{"formula": "ErNi4P2", "space_group": "P4_2/mnm", "property": "plasma frequency and Fermi velocity", "method": {"name": "r²SCAN", "program": "Our DFT code and BoltzTraP2 26.3.1", "known_error": "In our tests on 28 metals, its plasma frequencies missed the measured ones by 13% in the median and were mostly too high, most of all in the magnets Fe and FeSn, at 1.7 and 2.6 times the measured."}, "notes": ["BoltzTraP2 interpolated the bands from 1925 irreducible k-points. The sums over the Fermi surface are at 300 K, without spin–orbit coupling. The plasma frequency is Drude's, unscreened. All electrons are taken to have one mean free path λ, which isn't calculated. Correlations that make electrons heavier are left out.", "The remaining notes are on the crystal's structure and ground state.", "Er is calculated as trivalent, with its 4f electrons held in the core, so their moment and levels are left out. Its PAW file is pslibrary's, regenerated with an added f projector that was set by agreement with VASP."], "structure": {"cell": {"a": 7.028, "c": 3.556}, "sites": [["Er", "2a", 0, 0, 0], ["Ni", "8i", 0.1646, 0.5835, 0], ["P", "4f", 0.2795, 0.2795, 0]], "relaxed_in": "r²SCAN", "starting_structure": "a calculated one from the Materials Project"}, "values": {"plasma_frequency_eV": 2.71, "rms_fermi_velocity_1e5_m_per_s": 2.26, "resistivity_times_mean_free_path_1e-16_ohm_m2": 16.9, "lowest_plasma_frequency_eV": 2.48, "highest_plasma_frequency_eV": 3.12, "resistivity_times_mean_free_path_along_best_axis_1e-16_ohm_m2": 13.1, "resistivity_times_mean_free_path_along_worst_axis_1e-16_ohm_m2": 19.7}, "ground_state": {"method": "r²SCAN", "program": "our DFT code", "energy_above_hull_meV_per_atom": 0, "magnetic_order_without_4f_moments": "none"}, "notes_on_the_results": {"notes": ["The plasma frequency is 2.48 eV in the ab plane and 3.12 along c, with a root mean square of 2.71. On their own k-mesh, these sums have 0.69 states per eV and atom at the Fermi level.", "The resistivity times λ is 19.7 × 10⁻¹⁶ Ω m² in the ab plane and 13.1 along c, with a harmonic mean of 16.9."]}, "run_times": {"this_property": ["Our DFT code, r²SCAN single point with band energies (14 atoms, 252 k-points, bands at 54 k-points): 29 s on 4 vCPUs (AMD EPYC).", "Our DFT code, r²SCAN single point with band energies, 10 runs (14 atoms, 252 k-points): from 14 s (bands at 320 k-points) to 33 s (bands at 756 k-points) on 16 vCPUs (AMD EPYC), summing to 3.5 min.", "BoltzTraP2, band interpolation and Boltzmann transport, 5 runs (14 atoms, 8 bands): from 3 s (54 irreducible k-points) to 23 s (1,925 irreducible k-points) on 4 vCPUs (AMD EPYC), summing to 38 s.", "Together these used 60 vCPU-minutes."]}}